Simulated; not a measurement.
{"formula": "Mn12O7F17", "space_group": "P1", "property": "refractive index and optical absorption", "method": {"name": "r²SCAN+U by independent particles, moved to HSE06's gap, without excitons, local fields, phonons or spin–orbit coupling", "program": "dft", "known_error": "We have no test on magnets, and in our tests on 54 other crystals with direct gaps over 1.2 eV, it missed the refractive index measured below the gap by 3% on average."}, "notes": ["HSE06 can hold up moments and open a false gap in a compound that is really a metal, as many with one d electron or a mixed valence are.", "The onsets share the error of HSE06's gap. In our tests on 44 magnetic insulators of 3d metals, HSE06 missed the measured gap, mostly an edge of absorption, by 0.7 eV on average, and was usually too wide.", "The remaining notes are on the crystal's structure and ground state.", "In our tests on five chlorides and bromides, the gap in r²SCAN with a U was up to 1.5 eV too narrow. We have tested no fluoride, whose gap may be several eV too narrow.", "r²SCAN+U can choose the wrong magnetic order, or give one to a crystal that really has none."], "caution": "Some of these results are doubtful; see the notes after them.", "values": {"refractive_index_at_long_wavelengths": 2.2, "electronic_permittivity": 5.02, "refractive_index_at_589_nm": 2.15, "refractive_index_at_589_nm_by_polarisation": {"at 48° from b": 1.72, "at 28° from c": 1.91, "at 47° from b": 2.79}, "birefringence_at_long_wavelengths": 1.013, "birefringence_at_589_nm": 1.074, "abbe_number": null, "onset_of_direct_absorption_at_1_per_μm_eV": 1.34, "onset_above_band_gap_eV": 0.15, "onset_of_direct_absorption_at_10_per_μm_eV": 1.34, "direct_absorption_at_589_nm_per_μm": 9.1, "efficiency_of_an_ideal_solar_cell_0.5_μm_thick_by_direct_absorption_percent": 28.9}, "structure": {"cell": {"a": 4.737, "b": 5.645, "c": 15.68, "alpha": 89.37, "beta": 89.47, "gamma": 84.47}, "sites": [["Mn", "1a", 0, 0, 0], ["Mn", "1a", 0.0083, 0.0064, 0.6654], ["Mn", "1a", 0.0205, 0.0142, 0.3274], ["Mn", "1a", 0.4704, 0.8363, 0.1587], ["Mn", "1a", 0.4914, 0.8413, 0.8196], ["Mn", "1a", 0.5034, 0.8493, 0.4838], ["Mn", "1a", 0.5091, 0.5069, 0.6623], ["Mn", "1a", 0.5036, 0.517, 0.3268], ["Mn", "1a", 0.5071, 0.5047, -0.0001], ["Mn", "1a", 0.9961, 0.3423, 0.8436], ["Mn", "1a", 0.993, 0.3087, 0.1765], ["Mn", "1a", 1.0007, 0.3478, 0.5072], ["O", "1a", 0.2163, 0.0575, 0.2244], ["O", "1a", 0.2797, 0.7701, 0.71], ["O", "1a", 0.281, 0.7744, 0.376], ["O", "1a", 0.2811, 0.7733, 0.0481], ["O", "1a", 0.7838, 0.2739, 0.6178], ["O", "1a", 0.7752, 0.2793, 0.2784], ["O", "1a", 0.7771, 0.2667, 0.9532], ["F", "1a", 0.2347, 0.2778, 0.0696], ["F", "1a", 0.2485, 0.0552, 0.5636], ["F", "1a", 0.247, 0.0513, 0.901], ["F", "1a", 0.2666, 0.2666, 0.7315], ["F", "1a", 0.276, 0.2786, 0.3969], ["F", "1a", 0.2763, 0.5468, 0.221], ["F", "1a", 0.3061, 0.5487, 0.8887], ["F", "1a", 0.3177, 0.5495, 0.552], ["F", "1a", 0.7312, 0.7737, 0.2643], ["F", "1a", 0.7427, 0.5506, 0.7643], ["F", "1a", 0.7356, 0.5331, 0.1111], ["F", "1a", 0.7507, 0.5576, 0.4281], ["F", "1a", 0.7594, 0.7595, 0.9345], ["F", "1a", 0.7677, 0.7727, 0.5973], ["F", "1a", 0.7826, 0.0344, 0.1058], ["F", "1a", 0.8153, 0.043, 0.7774], ["F", "1a", 0.8218, 0.0517, 0.4375]], "relaxed_in": "r²SCAN+U (U = 1.7 eV on Mn)", "starting_structure": "a calculated one from the Materials Project"}, "ground_state": {"method": "r²SCAN+U", "program": "dft", "energy_above_hull_meV_per_atom": 52, "magnetic_order": "antiferromagnetic"}, "notes_on_the_results": {"notes": ["Every transition is moved up by 0.74 eV, which makes the least direct gap 1.34 eV, as in HSE06. The band gap in HSE06 is 1.19 eV, and without phonons nothing is absorbed between the two.", "The transition across r²SCAN+U's least direct gap is weak: its Kane energy 2|p|²/m is 0.34 eV, as a mean over polarisations. No transition at that point up to 3.0 eV higher has a mean Kane energy of 1 eV. But absorption is strong just above that gap, so the transition across the least direct gap doesn't describe the edge.", "Some polarisation reaches 1 per μm at 1.34 eV, and at 1.71 eV all of them do, a spread of 0.37 eV. The first polarisation lies at 41° from b and the last at 37° from a, 89° apart.", "Up to 8 eV, the mean ε₂, smoothed by 0.1 eV, has peaks of 6.2 at 1.4 eV, 3.5 at 2.3 eV, 1.2 at 4.3 eV and 2.5 at 7.1 eV.", "Light of 589 nm lies above the direct gap, so the index there is the real part of a complex one, which we haven't tested and which can change fast with the wavelength. The mean index doesn't rise from 656 nm to 486, where it is 1.96 and 1.63, so it has no Abbe number.", "The mean indices, the absorption, its onsets and the efficiency are from n and k averaged over the three principal polarisations, whose permittivities are the eigenvalues of the complex tensor. The electronic permittivity is the mean of those eigenvalues in the static limit, and so needn't be the mean index squared. At 589 nm the three polarisations have indices of 1.76, 1.90 and 2.79, and coefficients 4πk/λ of 2.1, 7.1 and 18 per μm. The principal polarisations aren't all linear here, so their indices differ from those of linear ones, which give the birefringence. The onsets that are given for single polarisations are for linear ones, which needn't be these. Where the polarisations differ much, a real film or powder can be far from their mean, depending on its grains' size and orientation.", "Sunlight (AM1.5G) offers 40.2 mA/cm² above the band gap of 1.19 eV, of which a film 500 nm thick on a mirror, with no reflection at its front, absorbs 35.0 by direct transitions. With only the radiative loss of a perfect absorber with that gap, a film's efficiency would be 28.9%. That is as uncertain as the absorption near the edge.", "The shift exceeds the gap that it corrects, so the strength of the absorption near the edge is uncertain. Where that absorption is strong, the index is uncertain too, even at long wavelengths. In a magnet one shift for all transitions is crude, and those within an ion's own shell, which colour many such crystals, are missing."]}, "run_times": {"this_property": ["HSE06 single point with band energies (72 atoms, 9 k-points, bands at 3 k-points, spin-polarised): 1.8 min on 32 vCPUs (AMD EPYC).", "r²SCAN+U single point with independent-particle optics (72 atoms, 48 k-points, 24-point k-mesh for the optics, 651 bands, k·p interpolation between the k-points, spin-polarised): 30 min on 16 vCPUs (Intel Xeon).", "r²SCAN+U single point with independent-particle optics (72 atoms, 48 k-points, 1 k-point for the optics, 208 empty bands, spin-polarised): 11 min on 16 vCPUs (Intel Xeon).", "Together these used 12 vCPU-hours."]}}